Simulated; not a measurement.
{"formula": "NaMgCrCl6", "space_group": "P-31c", "property": "relaxed structure and formation energy", "method": {"name": "r²SCAN+U (U = 1 eV on Cr)", "program": "dft", "known_error": "On oxides and halides with a U in our tests, it missed measured formation enthalpies by 0.03 eV per atom and volumes by 1% on average. Its competing phases and elements may have used any of our builds. Put on one zero, their energies agreed within 0.13 meV per atom in nine of ten, but about one magnetic run in fifty ended in another state."}, "notes": ["A learned potential took the relaxation's first steps, and DFT finished it. No distortion of lower symmetry was looked for, except any that an order of spins or orbitals brings, so the crystal may be unstable against one.", "The hull is built from a list of measured and predicted phases of these elements, in the same method. Most of those were relaxed by a learned potential and then loosely by DFT, which in a few left the potential's cell as it was.", "The energies of the metals with a U, and of O₂, F₂ and Cl₂, each have a shift that is fitted to measured formation enthalpies.", "The formation energy is relative to bcc Na, hcp Mg, Cr's fitted energy and Cl₂'s fitted energy.", "Our list of phases has no other structure of this formula, so none was compared.", "In our tests on five chlorides and bromides, the gap in r²SCAN with a U was up to 1.5 eV too narrow.", "r²SCAN+U can choose the wrong magnetic order, or give one to a crystal that really has none."], "caution": "Some of these results are doubtful; see the notes after them.", "values": {"formation_energy_eV_per_atom": -1.813, "energy_above_hull_meV_per_atom": 0, "band_gap_eV": 2.87, "gap_is_direct": false, "least_direct_gap_eV": 2.89, "density_g_per_cm3": 2.5, "volume_Å3_per_atom": 23.06, "magnetic_order": "ferromagnetic", "kind_of_order_is_decided_in_this_method": false, "net_moment_μB_per_formula_unit": 3.0, "dimensions_of_bonding": 3, "is_polar": false, "nearest_neighbours_Å": {"Cr–Cl": 2.37, "Mg–Cl": 2.49, "Na–Cl": 2.82}, "neighbours": {"Na": "6 Cl at 2.82 Å [NaCl₆ octahedron]", "Mg": "6 Cl at 2.49 Å [MgCl₆ octahedron, angles 81 to 94°]", "Cr": "6 Cl at 2.37 Å [CrCl₆ octahedron, angles 86 to 94°]", "Cl": "1 Cr at 2.37 Å, 1 Mg at 2.49 Å and 1 Na at 2.82 Å"}, "shortest_distances_of_other_pairs_Å": {"Mg–Cr": 3.62}, "lowest_mixture_of_other_formulas": [{"formula": "CrCl3", "space_group": "R-3", "share_of_atoms": 0.444, "formation_energy_eV_per_atom": -1.42, "structure_is_from": "the Materials Project"}, {"formula": "MgCl2", "space_group": "R-3m", "share_of_atoms": 0.278, "formation_energy_eV_per_atom": -2.148, "structure_is_from": "the Materials Project"}, {"formula": "Na6MgCl8", "space_group": "Fm-3m", "share_of_atoms": 0.278, "formation_energy_eV_per_atom": -2.103, "structure_is_from": "the Materials Project"}], "energy_above_that_mixture_meV_per_atom": -1}, "structure": {"cell": {"a": 6.27, "c": 12.191}, "sites": [["Na", "2b", 0, 0, 0], ["Mg", "2c", "1/3", "2/3", 0.25], ["Cr", "2d", "2/3", "1/3", 0.25], ["Cl", "12i", 0.0156, 0.3687, 0.6381]], "relaxed_in": "r²SCAN+U (U = 1 eV on Cr)", "before_relaxation": {"source": "a calculated one from the Alexandria database", "space_group": "P-31c", "cell": {"a": 6.32, "c": 12.462}, "sites": [["Na", "2b", 0, 0, 0], ["Mg", "2c", "1/3", "2/3", 0.25], ["Cr", "2d", "2/3", "1/3", 0.25], ["Cl", "12i", 0.0172, 0.372, 0.6402]]}}, "notes_on_the_results": {"notes": ["The lowest orders that were compared lie within 1 meV per magnetic atom of each other, so in this method the crystal would order only below about 10 K, if at all, unless other pairs of spins couple more strongly.", "Through its 6 Cl, Na shares corners with 6 Mg and 6 Cr. Through its 6 Cl, Mg shares edges with 3 Cr, and corners with 6 Na. Through its 6 Cl, Cr shares edges with 3 Mg, and corners with 6 Na.", "The magnetic order is undecided, since the lowest states are too close to rank with confidence.", "The gap depends on the order: in r²SCAN+U and on the same k-points, another state, with opposed spins and no net moment, has a gap that is 0.07 eV wider.", "Occupations of the d shells' natural orbitals, out of 1 for each spin, with U = 1 eV on Cr: Cr, majority 0.98 × 3, 0.37 × 2 and minority 0.25 × 2, 0.08 × 3.", "The band gap is indirect, from a point near k = (0.57, −0.29, 0.42) to a point near k = (0.43, −0.19, 0.33). At their nearest, the two edges' k-points lie 0.15 Å⁻¹ apart. Both edges of the gap belong to the majority spin. The least direct gap within one spin lies at a point near k = (0.52, −0.25, 0.45). Here k is in the reciprocal axes of the conventional cell."]}, "run_times": {"relaxation_and_ground_state": ["The learned potential PET-OMat, first guess at the structure, which DFT may not use (18 atoms): 8 s on 4 vCPUs (AMD EPYC).", "r²SCAN+U single point, 4 runs (18 atoms, 32 k-points): from 12 s (light settings) to 25 s (spin-polarised) on 4 vCPUs (Intel Xeon), summing to 79 s.", "r²SCAN+U single point, 6 runs (spin-polarised): from 11 s (18 atoms, 108 k-points) to 27 s (36 atoms, 16 k-points, light settings) on 16 vCPUs (Intel Xeon), summing to 1.9 min.", "r²SCAN+U relaxation (18 atoms, 32 k-points, spin-polarised, 6 steps): 13 s on 16 vCPUs (AMD EPYC).", "r²SCAN+U single point with band energies, 3 runs (18 atoms, 108 k-points, spin-polarised): from 17 s (bands at 34 k-points) to 23 s (bands at 21 k-points) on 16 vCPUs, summing to 58 s.", "Together these used 55 vCPU-minutes."]}}